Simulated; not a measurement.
{"formula": "CrTi3V2(PO4)6", "space_group": "R3", "property": "relaxed structure and formation energy", "method": {"name": "r²SCAN+U (U = 1 eV on Cr, 1.4 eV on Ti and 1 eV on V)", "program": "dft", "known_error": "On oxides and halides with a U in our tests, it missed measured formation enthalpies by 0.03 eV per atom and volumes by 1% on average. Its competing phases and elements may have used any of our builds. Put on one zero, their energies agreed within 0.13 meV per atom in nine of ten, but about one magnetic run in fifty ended in another state."}, "notes": ["A learned potential took the relaxation's first steps, and DFT finished it. No distortion of lower symmetry was looked for, except any that an order of spins or orbitals brings, so the crystal may be unstable against one.", "The hull is built from a list of measured and predicted phases of these elements, in the same method. Most of those were relaxed by a learned potential and then loosely by DFT, which in a few left the potential's cell as it was.", "The energies of the metals with a U, and of O₂, F₂ and Cl₂, each have a shift that is fitted to measured formation enthalpies.", "A label such as Ti1 counts that element's sites, in the structure's order.", "The formation energy is relative to Cr's fitted energy, Ti's fitted energy, V's fitted energy, black P (measured enthalpies usually start from red P or else from white P, which lies higher) and O₂'s fitted energy.", "Our list of phases has no other structure of this formula, so none was compared.", "The relaxed crystal is itself among the listed phases, one from the Materials Project.", "In our tests on oxides, the gap in r²SCAN with a U missed measured ones by 0.5 eV on average, and was about as often too wide as too narrow.", "r²SCAN+U can choose the wrong magnetic order, or give one to a crystal that really has none."], "caution": "Some of these results are doubtful; see the notes after them.", "values": {"formation_energy_eV_per_atom": -2.703, "energy_above_hull_meV_per_atom": 8, "band_gap_eV": 0.81, "gap_is_direct": true, "least_direct_gap_eV": 0.81, "density_g_per_cm3": 3.29, "volume_Å3_per_atom": 12.18, "magnetic_order": "ferrimagnetic", "kind_of_order_is_decided_in_this_method": false, "net_moment_μB_per_formula_unit": 4.0, "dimensions_of_bonding": 3, "is_polar": true, "nearest_neighbours_Å": {"P–O": 1.5, "Ti–O": 1.86, "Cr–O": 1.94, "V–O": 2.17}, "neighbours": {"Cr": "6 O (3 at 1.94 and 3 at 2.01 Å) [CrO₆ octahedron, angles 81 to 97°]", "Ti1 and Ti2": "6 O at 1.86 to 2.03 Å [TiO₆ octahedron, angles 78 to 97°]", "Ti3": "6 O (3 at 1.97 and 3 at 2.07 Å) [TiO₆ octahedron, angles 82 to 99°]", "V1 and V2": "6 O at 2.17 to 2.20 Å", "P1 and P2": "4 O at 1.50 to 1.55 Å", "O1, O2 and O6": "1 P at 1.50 to 1.54 Å and 1 Ti at 1.86 to 1.97 Å (P–O–Ti 151 to 156°)", "O3, O4 and O7": "1 P at 1.54 to 1.55 Å, 1 Ti at 2.03 to 2.07 Å and 1 V at 2.19 to 2.20 Å", "O5": "1 P at 1.50 Å and 1 Cr at 1.94 Å (P–O–Cr 153°)", "O8": "1 P at 1.54 Å, 1 Cr at 2.01 Å and 1 V at 2.17 Å"}, "shortest_distances_of_other_pairs_Å": {"Ti–V": 2.89, "Cr–V": 2.9}, "lowest_mixture_of_other_formulas": [{"formula": "TiPO4", "space_group": "Cmcm", "share_of_atoms": 0.5, "formation_energy_eV_per_atom": -2.883, "structure_is_from": "the Materials Project"}, {"formula": "VPO4", "space_group": "Cmcm", "share_of_atoms": 0.333, "formation_energy_eV_per_atom": -2.574, "structure_is_from": "the Materials Project"}, {"formula": "CrPO4", "space_group": "Imma", "share_of_atoms": 0.167, "formation_energy_eV_per_atom": -2.47, "structure_is_from": "the Materials Project"}], "energy_above_that_mixture_meV_per_atom": 8}, "structure": {"cell": {"a": 8.58, "c": 20.632}, "sites": [["Cr", "3a", 0, 0, -0.002], ["Ti", "3a", 0, 0, 0.2132], ["Ti", "3a", 0, 0, 0.5042], ["Ti", "3a", 0, 0, 0.7174], ["V", "3a", 0, 0, 0.3586], ["V", "3a", 0, 0, 0.8573], ["P", "9b", 0.0049, 0.2928, 0.1065], ["P", "9b", 0.0008, 0.7044, 0.6099], ["O", "9b", 0.0014, 0.7989, 0.6714], ["O", "9b", 0.0175, 0.1952, 0.1672], ["O", "9b", 0.0123, 0.833, 0.2802], ["O", "9b", 0.0248, 0.1938, 0.7833], ["O", "9b", 0.1349, 0.4752, 0.7121], ["O", "9b", 0.1484, 0.675, 0.2167], ["O", "9b", 0.1699, 0.4862, 0.1032], ["O", "9b", 0.1695, 0.6876, 0.6001]], "relaxed_in": "r²SCAN+U (U = 1 eV on Cr, 1.4 eV on Ti and 1 eV on V)", "before_relaxation": {"source": "a calculated one from the Materials Project", "space_group": "R3", "cell": {"a": 8.562, "c": 20.538}, "sites": [["Cr", "3a", 0, 0, 0], ["Ti", "3a", 0, 0, 0.2161], ["Ti", "3a", 0, 0, 0.5032], ["Ti", "3a", 0, 0, 0.7169], ["V", "3a", 0, 0, 0.3599], ["V", "3a", 0, 0, 0.8577], ["P", "9b", 0.0016, 0.2912, 0.1077], ["P", "9b", 0.0017, 0.7054, 0.6098], ["O", "9b", 0.0057, 0.8077, 0.6706], ["O", "9b", 0.0093, 0.1933, 0.1692], ["O", "9b", 0.0166, 0.8342, 0.2832], ["O", "9b", 0.0222, 0.1889, 0.7833], ["O", "9b", 0.1404, 0.4722, 0.7137], ["O", "9b", 0.1431, 0.6744, 0.2158], ["O", "9b", 0.1673, 0.4826, 0.1026], ["O", "9b", 0.1678, 0.6836, 0.6014]]}}, "notes_on_the_results": {"notes": ["Through its 6 O, Cr shares a face with 1 V, and corners with 6 P. Through its 6 O, each Ti shares a face with 1 V, and corners with 6 P. Through its 6 O, V1 shares faces with 2 Ti, and corners with 6 P. Through its 6 O, V2 shares faces with 1 Cr and 1 Ti, and corners with 6 P. Through its 4 O, each P shares corners with 1 Cr, 3 Ti and 2 V.", "The magnetic order is undecided, since the lowest states are too close to rank with confidence.", "Occupations of the d shells' natural orbitals, out of 1 for each spin, with U = 1 eV on Cr and 1.4 eV on Ti and 1 eV on V: Cr, majority 0.98, 0.97 × 2, 0.27 × 2 and minority 0.22 × 2, 0.09 × 2, 0.08; Ti1, majority 0.27 × 2, 0.18 × 2, 0.16 and minority 0.27 × 2, 0.17 × 2, 0.14; Ti2, majority 0.27 × 2, 0.20, 0.18 × 2 and minority 0.26 × 2, 0.17 × 2, 0.14; Ti3, majority 0.93, 0.21 × 2, 0.11 × 2 and minority 0.19 × 2, 0.10 × 2, 0.07. Other sites are left out.", "The electrons with a U may settle in several states, and this is the lowest that a search found in this cell.", "The band gap is direct, at the zone-boundary point k = (0, 0.5, 1). Both edges of the gap belong to the majority spin. The valence bands are as high at the zone-boundary point k = (0, 0, 1.5), to within 0.01 eV. Here k is in the reciprocal axes of the conventional cell."]}, "run_times": {"relaxation_and_ground_state": ["The learned potential PET-OMat, first guess at the structure, which DFT may not use (36 atoms): 10 s on 4 vCPUs (AMD EPYC).", "r²SCAN+U single point, 40 runs (spin-polarised): from 19 s (36 atoms, 50 k-points, light settings) to 4.2 min (72 atoms, 64 k-points) on 16 vCPUs (AMD EPYC), summing to 53 min.", "r²SCAN+U single point, 2 runs (36 atoms, 16 k-points, spin-polarised, light settings): 20 to 23 s each on 4 vCPUs (AMD EPYC).", "r²SCAN+U search for the lowest filling of the orbitals, 2 runs (36 atoms, 9 k-points, spin-polarised, light settings): 31 s to 3.5 min each on 4 vCPUs (AMD EPYC).", "r²SCAN+U relaxation, 4 runs (spin-polarised): from 45 s (36 atoms, 50 k-points, 10 steps) to 2.5 min (72 atoms, 24 k-points, 7 steps) on 16 vCPUs (AMD EPYC), summing to 7.2 min.", "r²SCAN+U single point (36 atoms, 50 k-points, light settings): 37 s on 16 vCPUs (AMD EPYC).", "r²SCAN+U single point with band energies, 2 runs (36 atoms, 128 k-points, spin-polarised): 48 s (bands at 31 k-points) and 94 s (bands at 70 k-points) on 16 vCPUs (AMD EPYC).", "Together these used 17 vCPU-hours."]}}